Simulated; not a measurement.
{"formula": "LaY2Cu6", "space_group": "P6/mmm", "property": "electric field gradients and quadrupole couplings", "method": {"name": "r²SCAN", "program": "dft", "known_error": "In our tests on 74 crystals, 83 quadrupole couplings of various elements lay typically 10% from the measured ones, and within 25% four times in five, though small ones can be far off."}, "notes": ["The gradients are for atoms at rest. Vzz is the tensor's principal value of largest size. A coupling is the size of eQVzz/h, for the isotope's tabulated quadrupole moment Q (Stone, IAEA, INDC(NDS)-0833, 2021)."], "caution": "Some of these results are doubtful; see the notes after them.", "values": {"sites": {"La": {"Vzz_1e21_V_per_m2": 4.27, "asymmetry": 0.0, "isotope": "139La", "quadrupole_coupling_size_MHz": 21.3, "highest_NQR_line_MHz": 4.56}, "Y": {"Vzz_1e21_V_per_m2": -2.98, "asymmetry": 0.0}, "Cu": {"Vzz_1e21_V_per_m2": 5.86, "asymmetry": 0.41, "Vzz_axis": "along c", "isotope": "63Cu", "quadrupole_coupling_size_MHz": 31.2, "highest_NQR_line_MHz": 16.0}}}, "structure": {"cell": {"a": 7.338, "c": 3.658}, "sites": [["La", "1a", 0, 0, 0], ["Y", "2c", "1/3", "2/3", 0], ["Cu", "6k", 0.3369, 0, 0.5]], "relaxed_in": "r²SCAN", "starting_structure": "a calculated one from the Alexandria database"}, "ground_state": {"method": "r²SCAN", "program": "dft", "energy_above_hull_meV_per_atom": 16, "magnetic_order": "none"}, "notes_on_the_results": {"notes": ["By Löwdin's projections, Cu's d orbitals hold 9.73 electrons, and dxy + dx²−y² − (dxz + dyz)/2 − dz² is −0.01, with z along the axis of Vzz. These counts move charge from anions to cations, so they compare only between sites with like neighbours, and to about 0.03 electron. A positive imbalance makes Vzz more positive, but uneven p orbitals, which aren't counted, often outweigh it.", "At La and Y, a coarser mesh of k-points may change the gradient by up to a quarter, or by 0.04 × 10²¹ V/m² where it is small."]}, "run_times": {"this_property": ["r²SCAN single point with electric field gradients (9 atoms, 2,662 k-points): 18 s on 16 vCPUs (AMD EPYC).", "r²SCAN single point with electric field gradients (9 atoms, 1,377 k-points): 25 s on 4 vCPUs (AMD EPYC).", "r²SCAN single point (9 atoms, 686 k-points): 25 s on 4 vCPUs (AMD EPYC).", "Together these used 8.1 vCPU-minutes."]}}